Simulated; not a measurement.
{"formula": "V2O3", "space_group": "R-3c", "property": "relaxed structure and ground state", "method": {"name": "vdW-DF2", "program": "VASP 6.6.1", "in_general": "The crystal is relaxed with density functional theory in VASP, a plane-wave PAW code, using vdW-DF2, a nonlocal van der Waals functional, with spin. DFT starts from a learned potential's guess (PET-MAD or PET-OMat) where that lies near the starting structure, and from the starting structure too where the guess goes far. A few collinear magnetic orders are tried wherever a moment survives, and the relaxation keeps the starting symmetry unless such an order lowers it. All this is at 0 K, for perfectly ordered crystals, without zero-point energy, spin–orbit coupling or a Hubbard U. VASP gives the energies, forces and stresses, and our own optimiser moves the atoms and the cell, with the stress corrected for the finite cutoff.", "caveats": ["This functional's exchange is a GGA's, which makes a magnetic insulator's gap far too narrow, or closes it. In our test rev-vdW-DF2 gave NiCl₂ 1.0 eV, where HSE06 gave 4.2.", "The ground state's runs didn't search the filling of the open d or f shell, so a state of lower energy, perhaps with a gap, may have been missed."]}, "notes": ["This functional's exchange is a GGA's, which makes a magnetic insulator's gap far too narrow, or closes it. In our test rev-vdW-DF2 gave NiCl₂ 1.0 eV, where HSE06 gave 4.2."], "caution": "Some of these results are doubtful; see the notes after them.", "structure": {"cell": {"a": 5.027, "c": 14.406}, "sites": [["V", "12c", 0, 0, 0.1544], ["O", "18e", 0.3168, 0, 0.25]], "relaxed_in": "vdW-DF2", "starting_structure": "a measured one from the Crystallography Open Database", "before_relaxation": {"space_group": "R-3c", "cell": {"a": 4.942, "c": 14.016}, "sites": [["V", "12c", 0, 0, 0.1533], ["O", "18e", 0.3198, 0, 0.25]]}}, "values": {"volume_Å3_per_atom": 10.51, "density_g_per_cm3": 4.74, "formation_energy_eV_per_atom": -2.598, "band_gap_eV": 0.0, "magnetic_order": "antiferromagnetic", "net_spin_moment_μB_per_formula_unit": 0.0, "largest_atomic_spin_moment_μB": 1.28}, "measured": ["Measured at an unlisted temperature: a = 4.942 Å and c = 14.016 Å (Rozier et al., Zeitschrift für anorganische und allgemeine Chemie 628, 1236, 2002; COD 1532124). The relaxed volume is 6.3% larger. In the measured cell, the relaxed fractional coordinates put every atom within 0.02 Å of its measured place."], "notes_on_the_results": {"notes": ["Relaxed V₂O₃: space group R-3c, 10 atoms in the primitive cell, 10.51 Å³ per atom, 4.74 g/cm³", "Neighbours: V has 6 O (3 at 2.00 and 3 at 2.11 Å) [VO₆ octahedron, angles 82 to 96°]. O has 4 V (2 at 2.00 and 2 at 2.11 Å). The shortest V–V distance is 2.76 Å.", "Formation energy: −2.598 eV per atom, from bcc V (space group Im-3m) and O₂ molecules.", "Magnetism: undecided, since the states that were compared may fill their orbitals differently. The results here are for the one that ends lowest, which is antiferromagnetic, with no net moment. Spins are opposed in all of the V–V pairs at 2.76 Å and in 1/3 at 2.92 Å. The moments within atomic spheres, whose radii are about 0.4 of each atom's shortest bond and so grow with it, are V ±1.28 μB.", "This is the lowest state found from 17 collinear starts. On the structure relaxed from parallel spins, rougher runs with fewer k-points give the states these energies in meV per V, by the share of V–V pairs that are opposed: half at 2.82 Å, all at 2.97 Å and half at 3.78 Å, −39; this order (all at 2.82 Å, 1/3 at 2.97 Å and 2/3 at 3.78 Å), −37; all at 2.82 Å, 2/3 at 2.97 Å and 1/3 at 3.78 Å, −36; none at 2.82 Å, 2/3 at 2.97 Å and 2/3 at 3.78 Å, −33; parallel (1.5 μB on V), 0. With each relaxed and with the full k-points, this state lies 58 meV per V below parallel spins. The order that is lowest in the list has no final run to set against this one, so the pattern of the opposed spins is in doubt. The list leaves out further states, from −30 up.", "This order drops a symmetry axis through the V ions, whose partly filled d level can then take a filling of its orbitals that parallel spins may have missed. So its difference from parallel spins may not be a coupling of the spins and isn't counted as one, and the order is in doubt.", "This order strains the crystal by up to 0.2% and shifts atoms by up to 0.04 Å, which is averaged out in the structure above. Before that averaging, V has 6 O at 1.97 to 2.12 Å.", "Band gap (vdW-DF2): none, so it is a metal. The density of states at the Fermi level, averaged over about 0.1 eV, is 0.47 per eV per atom."], "on_the_method": {"caveats": ["The order that is lowest in the list has no final run to set against this one, so the pattern of the opposed spins is in doubt.", "This order drops a symmetry axis through the V ions, whose partly filled d level can then take a filling of its orbitals that parallel spins may have missed. So its difference from parallel spins may not be a coupling of the spins and isn't counted as one, and the order is in doubt."]}}, "run_times": {"this_calculation": ["VASP, vdW-DF2 single point, 14 runs (10 atoms): from 33 s (5×5×5 k-mesh, light settings) to 4.4 min (448 k-points, spin-polarised) on 16 vCPUs, summing to 20 min.", "VASP, vdW-DF2 single point, 10 runs (20 atoms, spin-polarised): from 86 s (64 k-points, light settings) to 8.2 min (224 k-points) on 32 vCPUs, summing to 32 min.", "The learned potential PET-OMat, finite-difference Hessian to precondition DFT's relaxation, 5 runs: from 10 s (20 atoms) to 11 s (10 atoms) on 4 vCPUs, summing to 54 s.", "VASP, vdW-DF2 relaxation, 2 runs (10 atoms, 6×6×6 k-mesh, spin-polarised): 7.2 min (5 steps) and 16 min (6 steps) on 16 vCPUs.", "VASP, vdW-DF2 relaxation, 3 runs (20 atoms, spin-polarised): from 18 min (96 k-points, 5 steps) to 22 min (224 k-points, 4 steps) on 32 vCPUs (AMD EPYC), summing to 59 min.", "VASP, vdW-DF2 single point with band energies (20 atoms, 224 k-points, bands at 184 k-points, spin-polarised): 27 min on 32 vCPUs (AMD EPYC).", "Together these used 75 vCPU-hours."]}}